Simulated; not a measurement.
{"formula": "Mg2Ga2Se4S", "space_group": "P-3m1", "property": "lattice thermal conductivity", "of": {"temperature_K": 600}, "method": {"name": "the phonons' Boltzmann equation with three-phonon, four-phonon and isotope scattering, and wave-like tunnelling between branches, on forces from r²SCAN+rVV10", "program": "The DFT code, phono3py 4.13 and FourPhonon 1.3, with our own scripts for the force constants", "known_error": "In our test of r²SCAN+rVV10 near 300 K on 14 crystals of layers or chains, and none of molecules, it was typically a factor of 1.4 from the measured value, and mostly too high."}, "notes": ["The crystal is taken as perfectly ordered, and any mixing of its elements on one kind of site, as in a solid solution, would usually lower the conductivity, and greatly if their masses differ widely.", "The conductivity is a mean over directions, for the perfect lattice as it is at 0 K, whether or not that survives to this temperature.", "The force constants were fitted to the forces in 100 randomly displaced supercells, with Born charges found by perturbation theory with r²SCAN.", "The strongest bonds set the cubic forces' share, which says little of a loosely held atom.", "The carriers' medians are weighted by the heat that each mode carries, and that of the free path needn't be the product of the other two. These medians follow whichever modes still carry the heat, so more scattering can raise them.", "Branches are counted from the lowest at each wavevector.", "The phonons' mesh has 867 wavevectors, and a listed mode's share of the heat is that of all its equivalent wavevectors together. The modes nearest Γ also stand for the longer waves that the mesh misses, so their shares, and those of the lowest frequencies, depend on the mesh.", "Tunnelling between branches is in the conductivity, and is left out of the shares of the heat and of the medians.", "An element's sites are numbered in the order in which the structure lists them.", "Wavevectors q are in the reciprocal axes of the conventional cell.", "The remaining notes are on the crystal's structure and ground state.", "The gap in r²SCAN+rVV10 is typically 20 to 30% too narrow, by our tests."], "caution": "Some of these results are doubtful; see the notes after them.", "values": {"conductivity_W_per_m_K": 2.2, "conductivity_by_axis_W_per_m_K": {"a": 3.0, "b": 3.0, "c": null}, "isotopically_pure_conductivity_W_per_m_K": 2.2, "conductivity_in_100_nm_grains_W_per_m_K": 1.8, "frequency_below_which_heat_is_carried_in_100_nm_grains_cm-1": {"50%": 62, "90%": 115}, "percent_of_heat_by_the_lowest_three_branches_in_100_nm_grains": 41, "lattice_thermal_diffusivity_mm2_per_s": 1.2, "isochoric_heat_capacity_MJ_per_m3_K": 1.81, "heat_carriers": {"median_free_path_nm": 14, "median_speed_km_per_s": 2.2, "median_lifetime_ps": 6.1, "percent_of_heat_capacity_that_carries_half_the_heat": 1.6}, "frequency_below_which_heat_is_carried_cm-1": {"50%": 54, "90%": 108}, "percent_of_heat_by_frequency_cm-1": {"0 to 20": 9, "20 to 40": 25, "40 to 60": 22, "60 to 80": 16, "80 to 100": 15, "100 to 120": 7, "120 to 140": 1, "140 to 160": 0, "160 to 180": 1, "over 180": 5}, "percent_of_heat_by_branch": {"1": 14, "2": 17, "3": 18, "4": 13, "5": 6, "6": 6, "7 to 27": 26}, "modes_that_carry_the_most_heat": [{"branch": 3, "at": "q = (1/17, 0, 0)", "equivalent_wavevectors": 6, "frequency_cm-1": 29, "speed_km_per_s": 4.7, "lifetime_ps": 23, "percent_of_heat": 5.8}, {"branch": 1, "at": "q = (1/17, 0, 0)", "equivalent_wavevectors": 6, "frequency_cm-1": 12, "speed_km_per_s": 2.2, "lifetime_ps": 64, "percent_of_heat": 3.8}, {"branch": 2, "at": "q = (1/17, 0, 0)", "equivalent_wavevectors": 6, "frequency_cm-1": 16, "speed_km_per_s": 2.6, "lifetime_ps": 37, "percent_of_heat": 3.0}, {"branch": 3, "at": "q = (0, 1/17, 1/3)", "equivalent_wavevectors": 6, "frequency_cm-1": 31, "speed_km_per_s": 3.7, "lifetime_ps": 16, "percent_of_heat": 2.8}, {"branch": 4, "at": "q = (1/17, 1/17, 1/3)", "equivalent_wavevectors": 12, "frequency_cm-1": 47, "speed_km_per_s": 2.8, "lifetime_ps": 18, "percent_of_heat": 2.3}, {"branch": 4, "at": "q = (1/17, 1/17, 0)", "equivalent_wavevectors": 6, "frequency_cm-1": 48, "speed_km_per_s": 3.8, "lifetime_ps": 13, "percent_of_heat": 1.8}, {"branch": 3, "at": "q = (1/17, 0, 1/3)", "equivalent_wavevectors": 6, "frequency_cm-1": 31, "speed_km_per_s": 3.7, "lifetime_ps": 16, "percent_of_heat": 1.8}, {"branch": 2, "at": "q = (0, 1/17, 1/3)", "equivalent_wavevectors": 6, "frequency_cm-1": 22, "speed_km_per_s": 1.9, "lifetime_ps": 35, "percent_of_heat": 1.7}], "heat_capacity_weighted_anharmonic_linewidth_percent_of_frequency": 6.0, "cubic_forces_at_classical_thermal_displacements_percent_of_harmonic": 27, "four_phonon_percent_of_heat_carrying_phonons_scattering": 15, "tunnelling_percent_of_conductivity": 9}, "structure": {"cell": {"a": 3.838, "c": 15.874}, "sites": [["Mg", "2d", "1/3", "2/3", 0.0936], ["Ga", "2d", "1/3", "2/3", 0.6725], ["Se", "2d", "1/3", "2/3", 0.3966], ["Se", "2d", "1/3", "2/3", 0.8175], ["S", "1a", 0, 0, 0]], "relaxed_in": "r²SCAN+rVV10", "starting_structure": "a calculated one, made by putting other elements into a structure from the Materials Project or the Crystallography Open Database and relaxing it with the learned potential PET-OMat"}, "ground_state": {"method": "r²SCAN+rVV10", "program": "dft", "energy_above_hull_meV_per_atom": 21, "magnetic_order": "none"}, "notes_on_the_results": {"notes": ["The lowest value by direction isn't settled, since much of it is tunnelling between modes, which this method overestimates across weakly bound layers or chains. So only the highest counts as a value.", "The conductivity would be 18% higher without four-phonon scattering, and 4% lower in the relaxation-time approximation.", "Our own correction for the longest sound waves, which phono3py's mesh samples poorly, gives 9% of the conductivity.", "The grains' walls are taken to scatter every phonon. The conductivity in grains includes 0.21 W/(m K) of tunnelling, which was calculated again with the walls' scattering added to the modes' widths.", "Tunnelling isn't calculated again for the mean values without four-phonon scattering and with one isotope of each element, but is held at 0.21 W/(m K).", "By the fitted force constants, the lowest optical mode at Γ is 33 cm⁻¹, moving the atoms mostly perpendicular to c, with 54% of its kinetic energy on Se (48% on Se1) and 45% on Ga; and the lowest mode of the waves that double the cell, at A, is 14 cm⁻¹, moving the atoms mostly perpendicular to c, with 60% of its kinetic energy on Se (36% on Se2 and 24% on Se1), 22% on Ga and 11% on Mg. Under 40 cm⁻¹ the fit can be off by tens of cm⁻¹, and can hide a weak instability. A mode can be low because its atoms are heavy, so these shares needn't show which atom is held most loosely.", "At 600 K its phonons are strongly damped. Heat then also shifts their frequencies, which is left out, and can change the value by a third or more.", "A separate calculation of its harmonic spectrum, by frozen waves, found no imaginary mode at its own wavevectors."]}, "run_times": {"this_property": ["Drawing of randomly displaced supercells: 1 s on 4 vCPUs (AMD EPYC).", "r²SCAN+rVV10 single point, 86 runs: from 7 s (45 atoms, 5 k-points) to 31 s (45 atoms, 24 k-points) on 16 vCPUs (AMD EPYC), summing to 16 min.", "r²SCAN+rVV10 single point, 18 runs (27 atoms): from 14 s (9 k-points) to 22 s (10 k-points) on 4 vCPUs (AMD EPYC), summing to 5.2 min.", "r²SCAN DFPT permittivity and Born charges with their ground state (9 atoms, 144 k-points, 432-point k-mesh for the density and further k-points of its own for the field's response): 52 s on 16 vCPUs (AMD EPYC).", "phono3py and FourPhonon, phonon Boltzmann transport with three-phonon scattering and randomly sampled four-phonon processes, after a fit of force constants to given forces (9 atoms, 867 three-phonon q-points): 3.4 min on 16 vCPUs (AMD EPYC).", "Together these used 5.8 vCPU-hours."]}}